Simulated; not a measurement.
{"formula": "La2Rh2Au", "space_group": "P4/mbm", "property": "Mössbauer parameters", "of": {"nucleus": "197Au"}, "method": {"name": "r²SCAN", "program": "dft", "known_error": "Those of linear gold(I) were 11 to 38% too small, and those of square-planar gold(III) up to 1.9 mm/s off, most of all where the measured one is near zero."}, "notes": ["Spin–orbit coupling is left out, which can move the gradients at and beside Au. In our tests it moved some heavy elements' by next to nothing, and Bi's in Bi₂Se₃ by over half.", "The line was fitted to shifts from −1.47 to +2.45 mm/s, so one outside that range may be further off."], "caution": "The crystal's structure or ground state is in some doubt; see the notes after the results.", "structure": {"cell": {"a": 7.555, "c": 3.903}, "sites": [["La", "4g", 0.1758, 0.6758, 0], ["Rh", "4h", 0.3664, 0.8664, 0.5], ["Au", "2b", 0, 0, 0.5]], "relaxed_in": "r²SCAN", "starting_structure": "a calculated one from the Alexandria database"}, "values": {"sites": {"Au": {"isomer_shift_mm_per_s": null, "quadrupole_splitting_mm_per_s": 3.59, "Vzz_1e21_V_per_m2": 33.8, "asymmetry": 0, "Vzz_axis": "along c"}}}, "ground_state": {"method": "r²SCAN", "program": "dft", "energy_above_hull_meV_per_atom": 27, "magnetic_order": "none"}, "notes_on_the_results": {"notes": ["The parameters are for atoms at rest. Velocities are for the γ ray of 77.3 keV. The splitting has the sign of eQVzz, for the ground level's tabulated quadrupole moment Q of +547 mb (Stone, IAEA, INDC(NDS)-0833, 2021).", "At Au the isomer shift comes out as +4.94 mm/s.", "By Löwdin's projections in the DFT code, Au's d orbitals hold 9.63 electrons, and dxy + dx²−y² − (dxz + dyz)/2 − dz² is −0.03, with z along the axis of Vzz. These counts move charge from anions to cations, so they compare only between sites with like neighbours, and to about 0.03 electron. A positive imbalance makes Vzz more positive, but uneven p orbitals, which aren't counted, often outweigh it.", "The isomer shift is against a source in Pt, from the density at the nucleus by a straight line that is fitted to the measured shifts of 12 sites. It misses those by nearly a fifth of their range, so the shift isn't given as a value.", "The remaining notes are on the crystal's structure and ground state.", "Another structure of this formula, one from Alexandria in space group Cmmm, lies 19 meV per atom below the crystal."]}, "run_times": {"this_property": ["r²SCAN single point with electric field gradients (10 atoms, 1,782 k-points): 3.3 min on 4 vCPUs (Intel Xeon).", "r²SCAN single point with electric field gradients on a coarser k-mesh as a check (10 atoms, 792 k-points): 53 s on 4 vCPUs (Intel Xeon).", "r²SCAN single point (10 atoms, 400 k-points): 28 s on 4 vCPUs (AMD EPYC).", "Together these used 19 vCPU-minutes."]}}